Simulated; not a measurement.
{"formula": "Mg2Ge3O8", "space_group": "C2/m", "property": "lattice thermal conductivity", "of": {"temperature_K": 600}, "method": {"name": "the phonons' Boltzmann equation with three-phonon, four-phonon and isotope scattering, and wave-like tunnelling between branches, on forces from r²SCAN", "program": "The DFT code, phono3py 4.13 and FourPhonon 1.3, with our own scripts for the force constants", "known_error": "In our test of r²SCAN near 300 K on 44 crystals that are bonded in three dimensions, it lay typically 13% above single crystals' measured values and 50% above polycrystals', and one in ten was off by a factor of 2."}, "notes": ["The crystal is taken as perfectly ordered, and any mixing of its elements on one kind of site, as in a solid solution, would usually lower the conductivity, and greatly if their masses differ widely.", "The conductivity is a mean over directions, for the perfect lattice as it is at 0 K, whether or not that survives to this temperature.", "The force constants were fitted to the forces in 108 randomly displaced supercells, with Born charges found by perturbation theory with r²SCAN.", "The strongest bonds set the cubic forces' share, which says little of a loosely held atom.", "The carriers' medians are weighted by the heat that each mode carries, and that of the free path needn't be the product of the other two. These medians follow whichever modes still carry the heat, so more scattering can raise them.", "Branches are counted from the lowest at each wavevector.", "The phonons' mesh has 630 wavevectors, and a listed mode's share of the heat is that of all its equivalent wavevectors together. The modes nearest Γ also stand for the longer waves that the mesh misses, so their shares, and those of the lowest frequencies, depend on the mesh.", "Tunnelling between branches is in the conductivity, and is left out of the shares of the heat and of the medians.", "The grains' walls are taken to scatter every phonon. The values by axis within one grain have the bulk crystal's tunnelling.", "An element's sites are numbered in the order in which the structure lists them.", "Wavevectors q are in the reciprocal axes of the conventional cell.", "The remaining notes are on the crystal's structure and ground state.", "The gap in r²SCAN is typically 20 to 30% too narrow, by our tests."], "structure": {"cell": {"a": 9.912, "b": 5.691, "c": 4.882, "beta": 102.67}, "sites": [["Mg", "4i", 0.2874, 0, 0.8953], ["Ge", "2a", 0, 0, 0], ["Ge", "4h", 0, 0.2603, 0.5], ["O", "4i", 0.0999, 0, 0.3728], ["O", "4i", 0.3946, 0, 0.5992], ["O", "8j", 0.1135, 0.2262, 0.8697]], "relaxed_in": "r²SCAN", "starting_structure": "a calculated one from the Alexandria database"}, "values": {"conductivity_W_per_m_K": 8.7, "conductivity_by_axis_W_per_m_K": {"a": 6.6, "b": 8.7, "c": 11}, "isotopically_pure_conductivity_W_per_m_K": 8.8, "conductivity_in_100_nm_grains_W_per_m_K": 6.1, "conductivity_by_axis_within_one_100_nm_grain_W_per_m_K": {"a": 4.1, "b": 6.8, "c": 7.5}, "frequency_below_which_heat_is_carried_in_100_nm_grains_cm-1": {"50%": 100, "90%": 304}, "percent_of_heat_by_the_lowest_three_branches_in_100_nm_grains": 77, "lattice_thermal_diffusivity_mm2_per_s": 2.4, "isochoric_heat_capacity_MJ_per_m3_K": 3.63, "heat_carriers": {"median_free_path_nm": 32, "median_speed_km_per_s": 4.6, "median_lifetime_ps": 5.9, "percent_of_heat_capacity_that_carries_half_the_heat": 0.59}, "frequency_below_which_heat_is_carried_cm-1": {"50%": 80, "90%": 226}, "percent_of_heat_by_frequency_cm-1": {"0 to 50": 17, "50 to 100": 46, "100 to 150": 20, "150 to 200": 5, "200 to 250": 3, "250 to 300": 2, "300 to 350": 2, "350 to 400": 1, "over 400": 4}, "percent_of_heat_by_branch": {"1": 29, "2": 27, "3": 28, "4": 2, "5": 1, "6": 2, "7 to 39": 10}, "modes_that_carry_the_most_heat": [{"branch": 3, "at": "q = (0, 0, 1/9)", "equivalent_wavevectors": 2, "frequency_cm-1": 63, "speed_km_per_s": 8.3, "lifetime_ps": 23, "percent_of_heat": 3.6}, {"branch": 1, "at": "q = (0, 0, 1/9)", "equivalent_wavevectors": 2, "frequency_cm-1": 23, "speed_km_per_s": 5.4, "lifetime_ps": 46, "percent_of_heat": 3.0}, {"branch": 3, "at": "q = (1/5, 0, 0)", "equivalent_wavevectors": 2, "frequency_cm-1": 51, "speed_km_per_s": 7.3, "lifetime_ps": 27, "percent_of_heat": 2.8}, {"branch": 1, "at": "q = (1/5, 0, −1/9)", "equivalent_wavevectors": 2, "frequency_cm-1": 35, "speed_km_per_s": 5.9, "lifetime_ps": 34, "percent_of_heat": 2.5}, {"branch": 3, "at": "q = (0, 1/7, 0)", "equivalent_wavevectors": 2, "frequency_cm-1": 72, "speed_km_per_s": 8.3, "lifetime_ps": 13, "percent_of_heat": 2.3}, {"branch": 3, "at": "q = (1/5, 0, −1/9)", "equivalent_wavevectors": 2, "frequency_cm-1": 70, "speed_km_per_s": 8.1, "lifetime_ps": 16, "percent_of_heat": 2.3}, {"branch": 1, "at": "q = (1/5, 0, 0)", "equivalent_wavevectors": 2, "frequency_cm-1": 13, "speed_km_per_s": 3.4, "lifetime_ps": 85, "percent_of_heat": 1.9}, {"branch": 3, "at": "q = (1/5, 1/7, −1/9)", "equivalent_wavevectors": 4, "frequency_cm-1": 95, "speed_km_per_s": 7.7, "lifetime_ps": 8.1, "percent_of_heat": 1.8}], "heat_capacity_weighted_anharmonic_linewidth_percent_of_frequency": 3.2, "cubic_forces_at_classical_thermal_displacements_percent_of_harmonic": 18, "four_phonon_percent_of_heat_carrying_phonons_scattering": 6, "tunnelling_percent_of_conductivity": 9}, "ground_state": {"method": "r²SCAN", "program": "dft", "energy_above_hull_meV_per_atom": 37, "magnetic_order": "none"}, "notes_on_the_results": {"notes": ["The conductivity would be 6% higher without four-phonon scattering, and 1% lower in the relaxation-time approximation.", "Our own correction for the longest sound waves, which phono3py's mesh samples poorly, gives 14% of the conductivity.", "Tunnelling isn't calculated again for the mean values without four-phonon scattering, with one isotope of each element and in grains, but is held at 0.76 W/(m K).", "By the fitted force constants, the lowest optical mode at Γ is 177 cm⁻¹, moving the atoms mostly along a, with 87% of its kinetic energy on Ge (87% on Ge2); and the lowest mode of the waves that double the cell, at the zone-boundary point q = (1, 0, 0), is 35 cm⁻¹, moving the atoms mostly along c, with 58% of its kinetic energy on Ge (39% on Ge2 and 19% on Ge1), 31% on O (13% on O3 and 10% on O1) and 12% on Mg. Under 40 cm⁻¹ the fit can be off by tens of cm⁻¹, and can hide a weak instability.", "A separate calculation of its harmonic spectrum, by frozen waves, found no imaginary mode at its own wavevectors."]}, "run_times": {"this_property": ["Drawing of randomly displaced supercells: 2 s on 4 vCPUs (AMD EPYC).", "r²SCAN single point, 60 runs: from 10 s (39 atoms, 6 k-points) to 32 s (65 atoms, 6 k-points) on 4 vCPUs (AMD EPYC), summing to 19 min.", "r²SCAN single point, 52 runs: from 8 s (65 atoms, 9 k-points) to 17 s (65 atoms, 12 k-points) on 16 vCPUs (AMD EPYC), summing to 9.9 min.", "r²SCAN DFPT permittivity and Born charges with their ground state (13 atoms, 64 k-points, further k-points of its own for the field's response): 11 s on 16 vCPUs (AMD EPYC).", "phono3py and FourPhonon, phonon Boltzmann transport with three-phonon scattering and randomly sampled four-phonon processes, after a fit of force constants to given forces (13 atoms, 630 three-phonon q-points): 5.8 min on 16 vCPUs (Intel Xeon).", "Together these used 5.5 vCPU-hours."]}}